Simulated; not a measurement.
{"title": "GeCl₂(g) + H* → GeHCl₂*, at a surface Ge atom on H-covered Ge(111)", "sort": "insertion in a surface bond", "process": "epitaxy on Ge from the vapour, or its doping, pretreatment or contamination", "equation": "GeCl₂(g) + H* → GeHCl₂*", "surface": "H-covered Ge(111): unreconstructed. Each dangling bond bears H. The site is a surface Ge atom. In the equation, * marks a group on the surface.", "molecules": ["dichlorogermylene"], "series": [{"series": "insertion in a surface bond, as the reaction changes (crystal: Ge; face: (111); cover of the other sites: H; at a surface Ge atom)", "what_changes": "the reaction", "here": "GeCl₂(g) + H* → GeHCl₂*"}, {"series": "insertion in a surface bond, as the crystal changes (reaction: GeCl₂(g) + H* → GeHCl₂*; face: (111); cover of the other sites: H)", "what_changes": "the crystal", "here": "Ge, at a surface Ge atom"}, {"series": "insertion in a surface bond, as the face changes (reaction: GeCl₂(g) + H* → GeHCl₂*; crystal: Ge; cover of the other sites: H; at a surface Ge atom)", "what_changes": "the face", "here": "(111)"}], "method": {"slab": "The slab has 8 atomic layers, and was built at the bulk's r²SCAN+rVV10 lattice constants. Its lowest two layers are held, as is the underside's ending of H. The top's reconstruction and cover were chosen, and weren't tested against others. For this record DFT relaxed all but the 27 held atoms of the slab's 90 (Ge₇₂H₁₈), in a periodic cell of 12.00 by 12.00 Å at 120° (1.25 nm²) that is 30 Å high.", "dft": "Plane-wave PAW DFT in our DFT code, with a cutoff of 510 eV (around which the plane waves fade out), a 2×2 mesh of k-points shifted from Γ by 0.5 and 0.5 of a step, Gaussian smearing of 0.02 eV and a dipole correction. Each gas is one molecule in a box, at the same cutoff. Structures were converged on r²SCAN+rVV10's own forces, to 0.03 eV/Å unless a doubt says otherwise, by our optimiser, in which a learned potential only chooses the next point. Each energy is then a single point with a search for lower electronic states, magnetic ones included. The values in HSE06-D3(BJ), rev-vdW-DF2 and RPBE are such single points on r²SCAN+rVV10's structures, and not those methods' own minima or saddles. RPBE has no dispersion term, so can put a state that dispersion binds, as it does a large adsorbed molecule, far too high.", "search": "Paths were searched with the potential PET-MAD (PET-MAD-S 1.6, learned from r²SCAN without spin), with D3(BJ) added. From 1 choice of reacting atoms it relaxed 119 poses with the bonds half made, tried to climb from 14 of them to saddles, and drove the bonds from 10 other starts, and found 23 paths, repeats included. 5 of the lowest paths were then tried in DFT. The record gives one that runs downhill from the gas if there is one, and otherwise the lowest, preferring those without side reactions. Each saddle has a negative curvature in DFT, and was followed down on both sides. A lower path, or another reaction altogether, may exist. Any barrier between the gas and the path's start wasn't searched for in DFT.", "clusters": "A value “on a cluster” is the slab's in HSE06-D3(BJ), plus the named method's less HSE06-D3(BJ)'s on H10Cl2Ge5, which is cut from each structure around the reacting atoms, with H on its 9 cut bonds. A gas is its own cluster. Those runs are our DFT code's, all-electron and scalar-relativistic, with the functionals in x2c-TZVPPall with added diffuse functions, and with no counterpoise correction. CCSD(T) is on restricted Hartree–Fock orbitals, with a frozen core and frozen natural orbitals, in x2c-TZVPPall, and MP2 adds the step to x2c-QZVPPall with diffuse functions, without extrapolating. Whatever the cluster leaves out, such as most of a molecule's binding by dispersion, stays the hybrid's. As a test of the cut, the change from r²SCAN+rVV10 to HSE06-D3(BJ) in the barrier differs by 0.02 eV between cluster and slab, or 1% of that value.", "zero_point_terms": "They are harmonic, from the vibrations of 8 atoms at and around the reacting bonds, with all the others held. Each is for r²SCAN+rVV10's own states, and needn't suit a method whose value is between others.", "warnings": "The optimiser's points go through the program's interface for dynamics, which can warn of a trajectory's energy whenever the search jumps to an unrelated structure. A real change of electronic state at a given structure shows against its single point, and is then listed as a doubt."}, "known_errors": ["This sort of step hasn't been checked against measurements. Where 17 of our saddles' energies from the gas were set against experiments, mostly for small molecules on silicon and metals, r²SCAN+rVV10 was off by 0.38 eV on average (70% of their mean size), and too low in 16. On the same structures the error was 0.30 eV (55%) in rev-vdW-DF2, 0.28 eV (51%) in RPBE.", "In 94 random steps of this kind, a second search with two to four times the tries found a path more than 0.1 eV lower, or one with no barrier, in 6, where barriers averaged 1.0 eV. Six slower ones hadn't ended, and neither search can find a mechanism that wasn't among its routes.", "On our structures, mostly of non-metals, VASP's single points repeated 133 of r²SCAN+rVV10's barriers to 0.008 eV on average (1% of their mean size), and 159 reaction energies to 0.012 eV (1%). A finer k-mesh moved such values by under 0.01 eV on average (under 1%), and by 0.17 eV at most.", "Energies are electronic ones, extrapolated to no smearing, with no zero-point, thermal or entropy terms and no spin–orbit coupling. They hold for this slab and coverage, and the slab's size wasn't varied for this case."], "reacting_bonds": {"site_and_mechanism": "the Ge atom enters the Ge–H bond", "bonds_to_form": ["Ge91–Ge5", "Ge91–H89"], "bonds_to_break": ["Ge5–H89"]}, "outcome": "One saddle was found on the path.", "values": [{"quantity": "barrier", "definition": "The energy of the saddle less that of the path's start.", "eV": {"r²SCAN+rVV10": 1.01, "CCSD(T) on a cluster": 1.09, "HSE06-D3(BJ)": 1.06, "rev-vdW-DF2": 1.06, "RPBE": 1.16, "ωB97M-V on a cluster": 1.16}, "agreement": "The slab's 3 methods with dispersion span 0.05 eV, or 5% of r²SCAN+rVV10's value.", "zero_point_term_to_add_eV": {"r²SCAN+rVV10": -0.01}}, {"quantity": "saddle's energy from the gas", "definition": "The energy of the saddle less that of the reactants apart. It's negative where the saddle lies below the gas's level.", "eV": {"r²SCAN+rVV10": 0.49, "CCSD(T) on a cluster": 0.6, "HSE06-D3(BJ)": 0.39, "rev-vdW-DF2": 0.59, "RPBE": 1.19, "ωB97M-V on a cluster": 0.67}, "agreement": "The slab's 3 methods with dispersion agree on the sign, and span 0.20 eV, or 41% of r²SCAN+rVV10's value. RPBE, without dispersion, has the same sign as r²SCAN+rVV10.", "zero_point_term_to_add_eV": {"r²SCAN+rVV10": -0.01}}, {"quantity": "reverse barrier", "definition": "The energy of the saddle less that of the path's end.", "eV": {"r²SCAN+rVV10": 1.64, "CCSD(T) on a cluster": 1.81, "HSE06-D3(BJ)": 1.72, "rev-vdW-DF2": 1.42, "RPBE": 1.42, "ωB97M-V on a cluster": 1.78}, "agreement": "The slab's 3 methods with dispersion span 0.30 eV, or 18% of r²SCAN+rVV10's value.", "zero_point_term_to_add_eV": {"r²SCAN+rVV10": -0.06}}, {"quantity": "largest rise", "definition": "Each method's own largest rise from one state to a later one, between the reactants and the products, among the states that it calculated. In r²SCAN+rVV10 it's from the path's start to the saddle.", "eV": {"r²SCAN+rVV10": 1.01, "CCSD(T) on a cluster": 1.09, "HSE06-D3(BJ)": 1.06, "rev-vdW-DF2": 1.06, "RPBE": 1.19, "ωB97M-V on a cluster": 1.16}, "agreement": "The slab's 3 methods with dispersion span 0.05 eV, or 5% of r²SCAN+rVV10's value.", "zero_point_term_to_add_eV": {"r²SCAN+rVV10": -0.01}}, {"quantity": "adsorption energy", "definition": "The energy of the path's start less that of the reactants apart. It's negative where the gas binds, before it reacts. Only places near the reacting sites were searched.", "eV": {"r²SCAN+rVV10": -0.52, "CCSD(T) on a cluster": -0.49, "HSE06-D3(BJ)": -0.67, "rev-vdW-DF2": -0.47, "RPBE": 0.04, "ωB97M-V on a cluster": -0.49}, "agreement": "The slab's 3 methods with dispersion agree on the sign, and span 0.20 eV, or 38% of r²SCAN+rVV10's value. RPBE, without dispersion, has the opposite sign to r²SCAN+rVV10.", "zero_point_term_to_add_eV": {"r²SCAN+rVV10": 0.0}}, {"quantity": "reaction energy", "definition": "The energy of the path's end less that of the reactants apart. It's negative where the step releases energy. The product is the minimum in which this path ends, and may not be the lowest.", "eV": {"r²SCAN+rVV10": -1.15, "CCSD(T) on a cluster": -1.21, "HSE06-D3(BJ)": -1.33, "rev-vdW-DF2": -0.83, "RPBE": -0.23, "ωB97M-V on a cluster": -1.11}, "agreement": "The slab's 3 methods with dispersion agree on the sign, and span 0.50 eV, or 43% of r²SCAN+rVV10's value. RPBE, without dispersion, has the same sign as r²SCAN+rVV10.", "zero_point_term_to_add_eV": {"r²SCAN+rVV10": 0.05}}], "rate_constants": {"about": "log₁₀ of rates in s⁻¹ over one saddle at one site, by harmonic transition-state theory. Each takes its method's energies, and r²SCAN+rVV10's quantum vibrations of the atoms that the zero-point terms cover, with those under 50 cm⁻¹ raised to that. The spread is that of the methods with dispersion. It isn't the whole error, since tunnelling, other paths, anharmonic motion and the other atoms' entropy are left out. None is given where a barrier is too low for the theory, or from a molecule that the method binds by under 3kT. They haven't been checked against measurements, and aren't rates of growth or etching.", "tables": [{"of": "From the gas over the saddle. It's for a free site and an ideal gas at 1 Torr, and holds while adsorbed molecules mostly desorb again. None is given where they would mostly fill the site.", "rates": [{"celsius": 300, "log10_per_second": {"r²SCAN+rVV10": -3.6, "CCSD(T) on a cluster": -4.5, "HSE06-D3(BJ)": -2.7, "rev-vdW-DF2": -4.5, "RPBE": -9.7, "ωB97M-V on a cluster": -5.1}, "spread_in_decades": 2.4}, {"celsius": 400, "log10_per_second": {"r²SCAN+rVV10": -2.8, "CCSD(T) on a cluster": -3.6, "HSE06-D3(BJ)": -2.1, "rev-vdW-DF2": -3.6, "RPBE": -8.1, "ωB97M-V on a cluster": -4.1}, "spread_in_decades": 2.0}, {"celsius": 500, "log10_per_second": {"r²SCAN+rVV10": -2.3, "CCSD(T) on a cluster": -3.0, "HSE06-D3(BJ)": -1.6, "rev-vdW-DF2": -2.9, "RPBE": -6.8, "ωB97M-V on a cluster": -3.4}, "spread_in_decades": 1.8}]}, {"of": "From the path's start over the saddle. The molecule can desorb instead, so this doesn't rank gases by how readily they react.", "rates": [{"celsius": 300, "log10_per_second": {"r²SCAN+rVV10": 3.4, "CCSD(T) on a cluster": 2.7, "HSE06-D3(BJ)": 3.0, "rev-vdW-DF2": 3.0, "RPBE": null, "ωB97M-V on a cluster": 2.1}, "spread_in_decades": 1.3}, {"celsius": 400, "log10_per_second": {"r²SCAN+rVV10": 4.7, "CCSD(T) on a cluster": 4.1, "HSE06-D3(BJ)": 4.4, "rev-vdW-DF2": 4.3, "RPBE": null, "ωB97M-V on a cluster": 3.6}, "spread_in_decades": 1.1}, {"celsius": 500, "log10_per_second": {"r²SCAN+rVV10": 5.7, "CCSD(T) on a cluster": 5.2, "HSE06-D3(BJ)": 5.4, "rev-vdW-DF2": 5.4, "RPBE": null, "ωB97M-V on a cluster": 4.8}, "spread_in_decades": 0.9}]}, {"of": "Backwards from the path's end over the saddle.", "rates": [{"celsius": 300, "log10_per_second": {"r²SCAN+rVV10": -1.2, "CCSD(T) on a cluster": -2.7, "HSE06-D3(BJ)": -1.8, "rev-vdW-DF2": 0.8, "RPBE": 0.7, "ωB97M-V on a cluster": -2.4}, "spread_in_decades": 3.5}, {"celsius": 400, "log10_per_second": {"r²SCAN+rVV10": 0.9, "CCSD(T) on a cluster": -0.4, "HSE06-D3(BJ)": 0.4, "rev-vdW-DF2": 2.6, "RPBE": 2.6, "ωB97M-V on a cluster": -0.1}, "spread_in_decades": 3.0}, {"celsius": 500, "log10_per_second": {"r²SCAN+rVV10": 2.5, "CCSD(T) on a cluster": 1.4, "HSE06-D3(BJ)": 2.0, "rev-vdW-DF2": 3.9, "RPBE": 3.9, "ωB97M-V on a cluster": 1.6}, "spread_in_decades": 2.5}]}]}, "states": {"about": "All of these are r²SCAN+rVV10's, unless a key names another method. An atom's number is its place in the cell, and a bonded neighbour is any atom within about 1.3 times the sum of the covalent radii, which at a saddle can be a mere contact. Energies count from the surface before the step, with any arriving gas far away. An imaginary wavenumber is from DFT's curvature along a direction that the optimiser's model gave, so its size is a lower limit. Stiff vibrations are the harmonic ones above 1300 cm⁻¹, of the atoms around the reacting bonds alone. Bader's charges are left out where their basins were doubtful, and on a slab with covalent bonds between like atoms, where their signs can mislead. Löwdin's are on another scale, and are too positive by the electrons that their orbitals miss, as their mean shows. A slab's gap and edges are those of the whole thin slab at its k-points, surface states and underside included, so they aren't the material's own. Those points omit Γ, so they can overstate even the slab's gap, and serve only to compare states. Where a molecule has no bound empty level, its LUMO is a state of its box. The dipole is the whole cell's, and is positive where its positive end is on top.", "in_order": [{"state": "the surface before the step", "is": "a minimum", "lengths_Å": {"Ge5–H89": 1.54}, "stiff_vibrations_per_cm": [2036], "bonded_neighbours_Å": {"Ge5": "H89 1.54, Ge14 2.44, Ge18 2.44, Ge17 2.44", "H89": "Ge5 1.54"}, "loewdin_charges_e": {"Ge5": 0.1, "H89": -0.02, "mean of all atoms": 0.03}, "gap_eV": {"r²SCAN+rVV10": 1.32, "HSE06-D3(BJ)": 1.65}, "band_edges_from_the_vacuum_eV": {"r²SCAN+rVV10": {"highest_filled": -4.62, "lowest_empty": -3.3}, "HSE06-D3(BJ)": {"highest_filled": -4.78, "lowest_empty": -3.13}}, "dipole_e_Å": 0.01}, {"state": "the arriving gas", "is": "a molecule of GeCl₂", "bonded_neighbours_Å": {"Ge91": "Cl92 2.18, Cl93 2.18"}, "loewdin_charges_e": {"Ge91": 0.61, "mean of all atoms": 0.05}, "homo_lumo_gap_eV": {"r²SCAN+rVV10": 3.62, "HSE06-D3(BJ)": 4.37}}, {"state": "the path's start", "is": "a minimum", "energy_eV": -0.52, "lengths_Å": {"Ge91–Ge5": 3.51, "Ge91–H89": 1.91, "Ge5–H89": 1.61}, "stiff_vibrations_per_cm": [1728], "bonded_neighbours_Å": {"Ge5": "H89 1.61, Ge18 2.43, Ge14 2.44, Ge17 2.44", "H89": "Ge5 1.61, Ge91 1.91", "Ge91": "H89 1.91, Cl92 2.22, Cl93 2.22"}, "loewdin_charges_e": {"Ge5": 0.18, "H89": -0.08, "Ge91": 0.53, "mean of all atoms": 0.03}, "gap_eV": {"r²SCAN+rVV10": 1.27, "HSE06-D3(BJ)": 1.63}, "dipole_e_Å": -0.35}, {"state": "the saddle", "is": "a saddle", "energy_eV": 0.49, "lengths_Å": {"Ge91–Ge5": 2.55, "Ge91–H89": 1.71, "Ge5–H89": 2.01}, "angles_deg": {"H89–Ge5–Ge91": 42, "Ge5–H89–Ge91": 86}, "imaginary_wavenumber_per_cm": 258, "stiff_vibrations_per_cm": [1432], "bonded_neighbours_Å": {"Ge5": "Ge14 2.44, Ge17 2.44, Ge18 2.48, Ge91 2.55", "H89": "Ge91 1.71", "Ge91": "H89 1.71, Cl93 2.20, Cl92 2.20, Ge5 2.55"}, "loewdin_charges_e": {"Ge5": 0.16, "H89": -0.05, "Ge91": 0.42, "mean of all atoms": 0.03}, "gap_eV": {"r²SCAN+rVV10": 1.0, "HSE06-D3(BJ)": 1.38}, "dipole_e_Å": -0.58}, {"state": "the path's end", "is": "a minimum", "energy_eV": -1.15, "lengths_Å": {"Ge91–Ge5": 2.43, "Ge91–H89": 1.53, "Ge5–H89": 3.44}, "stiff_vibrations_per_cm": [2102], "bonded_neighbours_Å": {"Ge5": "Ge91 2.43, Ge18 2.44, Ge14 2.44, Ge17 2.45", "H89": "Ge91 1.53", "Ge91": "H89 1.53, Cl92 2.17, Cl93 2.17, Ge5 2.43"}, "loewdin_charges_e": {"Ge5": 0.0, "H89": -0.03, "Ge91": 0.66, "mean of all atoms": 0.03}, "gap_eV": {"r²SCAN+rVV10": 1.32, "HSE06-D3(BJ)": 1.65}, "dipole_e_Å": -0.29}]}, "structures": {"about": "Positions in Å of the reacting groups and the atoms that hold them, with the vacuum along +z. The slab is periodic in its plane, so two bonded atoms may be printed a cell apart. The minima and saddles are r²SCAN+rVV10's.", "the path's start": "Ge5 2.03 5.78 17.98; Ge14 2.01 3.42 17.35; Ge17 -0.02 6.94 17.35; Ge18 4.04 6.94 17.27; H89 2.18 5.86 19.58; Ge91 2.17 5.86 21.50; Cl92 1.76 3.68 21.53; Cl93 0.09 6.64 21.53", "the saddle": "Ge5 1.95 5.73 17.98; Ge14 2.01 3.39 17.31; Ge17 -0.05 6.96 17.31; Ge18 4.02 6.93 17.32; H89 0.81 5.07 19.50; Ge91 2.00 5.75 20.54; Cl92 2.20 3.84 21.61; Cl93 0.46 6.89 21.61", "the path's end": "Ge5 2.01 5.77 18.06; Ge14 2.02 3.44 17.32; Ge17 -0.01 6.94 17.32; Ge18 4.03 6.93 17.34; H89 0.71 5.00 21.15; Ge91 1.89 5.70 20.48; Cl92 3.66 4.72 21.28; Cl93 1.92 7.71 21.29"}, "run_times": ["relaxations with the learned potential PET-MAD and D3(BJ) (90 atoms): 14 s on 8 vCPUs (Intel Xeon).", "search for the step's paths with the learned potential PET-MAD and D3(BJ) (93 atoms): 1,701 s on 16 vCPUs (AMD EPYC).", "r²SCAN+rVV10 relaxation in our DFT code, with the learned potential PET-MAD choosing the steps, 4 runs (90 to 93 atoms): 57 to 375 s each on 16 vCPUs (AMD EPYC, Intel Xeon).", "r²SCAN+rVV10 single point in our DFT code, with a search for lower electronic states, 7 runs (90 to 93 atoms): 137 to 509 s each on 16 vCPUs (AMD EPYC, AMD EPYC 9755, Intel Xeon, Intel Xeon 6975P-C).", "r²SCAN+rVV10 relaxation of a molecule in our DFT code, with the learned potential PET-MAD choosing the steps (3 atoms): 22 s on 8 vCPUs (Intel Xeon).", "r²SCAN+rVV10 single point of a molecule in our DFT code, with a search for lower electronic states (3 atoms): 21 s on 8 vCPUs (AMD EPYC).", "r²SCAN+rVV10 search for saddles and their ends in our DFT code, with the learned potential PET-MAD choosing the steps (93 atoms): 1,971 s on 16 vCPUs (Intel Xeon).", "rev-vdW-DF2 single point of a molecule in our DFT code, with a search for lower electronic states (3 atoms): 19 s on 8 vCPUs (AMD EPYC).", "RPBE single point of a molecule in our DFT code, with a search for lower electronic states (3 atoms): 12 s on 8 vCPUs (AMD EPYC).", "HSE06-D3(BJ) single point of a molecule in our DFT code, with a search for lower electronic states (3 atoms): 21 s on 8 vCPUs (AMD EPYC).", "rev-vdW-DF2 single point in our DFT code, with a search for lower electronic states (90 atoms): 99 s on 16 vCPUs (AMD EPYC).", "RPBE single point in our DFT code, with a search for lower electronic states (90 atoms): 69 s on 16 vCPUs (AMD EPYC).", "HSE06-D3(BJ) single point in our DFT code, with a search for lower electronic states (90 atoms): 29 s on one H200.", "rev-vdW-DF2 single points on 3 structures in our DFT code, with a search for lower electronic states (93 atoms): 593 s on 16 vCPUs (Intel Xeon).", "RPBE single points on 3 structures in our DFT code, with a search for lower electronic states (93 atoms): 766 s on 16 vCPUs (Intel Xeon Platinum 8488C).", "HSE06-D3(BJ) single points on 3 structures in our DFT code, with a search for lower electronic states (93 atoms): 79 s on one H100.", "r²SCAN+rVV10 force constants by finite differences in our DFT code, 4 runs (90 to 93 atoms): 369 to 1,474 s each on 16 vCPUs (AMD EPYC, AMD EPYC 9755, Intel Xeon, Intel Xeon 6975P-C).", "r²SCAN+rVV10 force constants by finite differences in our DFT code (3 atoms): 50 s on 8 vCPUs (AMD EPYC).", "single points of a molecule or a capped cluster in HSE06-D3(BJ), ωB97M-V, r²SCAN+rVV10, in a triple-zeta basis, in our DFT code, 5 runs (3 to 17 atoms): 7 to 30 s each on 8 vCPUs (AMD EPYC).", "CCSD(T) of a molecule or a capped cluster in a triple-zeta basis, with MP2 in a quadruple-zeta one, in our DFT code (14 atoms): 30 s on 16 vCPUs (AMD EPYC).", "CCSD(T) of a molecule or a capped cluster in a triple-zeta basis, with MP2 in a quadruple-zeta one, in our DFT code (3 atoms): 14 s on 8 vCPUs (AMD EPYC 9755).", "CCSD(T) of a molecule or a capped cluster in a triple-zeta basis, with MP2 in a quadruple-zeta one, in our DFT code, 3 runs (17 atoms): 46 to 231 s each on 32 vCPUs (AMD EPYC, Intel Xeon)."]}